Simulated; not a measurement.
{"formula": "CsFeInF6", "space_group": "C2", "property": "magnetic ground state among collinear orders", "method": {"name": "r²SCAN+U (U = 2.5 eV on Fe)", "program": "dft", "known_error": "On oxides and halides with a U in our tests, it told rightly whether a magnet has a net moment or is an antiferromagnet in 158 of 184, missed measured ordered moments by 0.3 μB on average, and gave an order to 10 of 11 that really have none. Its competing phases and elements may have used any of our builds. Put on one zero, their energies agreed within 0.13 meV per atom in nine of ten, but about one magnetic run in fifty ended in another state."}, "notes": ["The moments are spins alone, and a site's is that within a sphere whose radius is about 0.4 of its atom's shortest bond.", "The crystal's structure is within 0.1 Å of space group P312.", "In our tests on five chlorides and bromides, the gap in r²SCAN with a U was up to 1.5 eV too narrow. We have tested no fluoride, whose gap may be several eV too narrow.", "With a U, an order of the d orbitals can distort a crystal far more than it really does."], "caution": "Some of these results are doubtful; see the notes after them.", "structure": {"cell": {"a": 5.612, "b": 9.834, "c": 6.42, "beta": 90.04}, "sites": [["Cs", "2a", 0, 0, 0], ["Fe", "2b", 0, 0.3337, 0.5], ["In", "2b", 0, 0.6665, 0.5], ["F", "4c", 0.1105, 0.4989, 0.3238], ["F", "4c", 0.1872, 0.1909, 0.327], ["F", "4c", 0.19, 0.8031, 0.3175]], "relaxed_in": "r²SCAN+U (U = 2.5 eV on Fe)", "starting_structure": "a calculated one from the Alexandria database"}, "values": {"magnetic_order": "ferromagnetic", "kind_of_order_is_decided_in_this_method": false, "net_moment_μB_per_formula_unit": 4.0, "magnetisation_T": 0.26, "site_moments_μB": {"Fe": 3.5}, "list_of_orders": [{"order": "spins opposed in all of the Fe–Fe pairs at 5.61 Å, half at 5.66 Å and all at 6.42 Å", "energy_meV_per_magnetic_atom": -0.1}, {"order": "spins opposed in none of the Fe–Fe pairs at 5.61 Å, all at 5.66 Å and all at 6.42 Å", "energy_meV_per_magnetic_atom": -0.1}, {"order": "spins opposed in none of the Fe–Fe pairs at 5.61 Å, all at 5.66 Å and none at 6.42 Å", "energy_meV_per_magnetic_atom": -0.1}, {"order": "spins opposed in all of the Fe–Fe pairs at 5.61 Å, half at 5.66 Å and none at 6.42 Å", "energy_meV_per_magnetic_atom": -0.1}, {"order": "parallel spins", "energy_meV_per_magnetic_atom": 0}]}, "ground_state": {"method": "r²SCAN+U", "program": "dft", "energy_above_hull_meV_per_atom": 28}, "notes_on_the_results": {"notes": ["By their coarse meshes of k-points, the list's energies can be several meV off.", "The lowest orders that were compared lie within 1 meV per magnetic atom of each other, so in this method the crystal would order only below about 10 K, if at all, unless other pairs of spins couple more strongly.", "The crystal's relaxation began in space group P312 with 9 atoms in the primitive cell, and didn't keep that symmetry.", "The magnetic order is undecided, since the lowest states are too close to rank with confidence. One of them has opposed spins and no net moment, and the values are for another.", "No state is clearly lower than this one, of those found from seven collinear starts. The list's distances and energies, per Fe, are from rougher runs with fewer k-points, on the structure relaxed from parallel spins. With the full k-points, and relaxed only where that promised a gain, the best other state lies 0.1 meV per Fe lower. That is so slight that parallel spins are shown by convention. The gap depends on the order: in r²SCAN+U and on the same k-points, another state, with opposed spins and no net moment, has a gap that is 0.07 eV wider. The list leaves out further states, from 0.0 up.", "The electrons with a U may settle in several states, and this is the lowest that a search found in this cell. The orbitals with a U have less symmetry than the starting structure, and the atoms were free to follow. A run that starts from free atoms' orbitals, with high parallel spins, ends instead in another insulating state. That lies 2 meV per atom above the lowest state that a search of the orbitals finds, with both on a starting guess that a learned potential had relaxed and DFT hadn't."]}}